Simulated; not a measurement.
{"material": "amorphous Ti₀.₈P₀.₂O₂.₁ on Ge", "family": "amorphous insulators on silicon, germanium and other cubic channels", "design": {"channel": "Ge", "host": "Ti", "guest": "P", "share": 0.2, "nitrogen": 0}, "what": "one periodic stack of amorphous Ti₀.₈P₀.₂O₂.₁ and Ge(001), with two interfaces", "formula": "Ti32Ge88O100P8", "method": "A stack is periodic, with two abrupt interfaces on Ge(001), and has no native oxide, interlayer, hydrogen or fixed charge. The insulator has just enough extra anions to take the electrons of the faces' cut bonds. The insulator was melted and quenched between the faces by the learned potential PET-MAD, with every mass set to 25 u, under restraints that keep the channel whole, its back bonds free of anions, the anions apart and the film unpolarised. Then r²SCAN relaxed it for up to about eight steps at one k-point, with the channel's inner planes held, and lined up the two sides by the potentials at their atoms. The insulator's edges are medians over 6 cells of the glass alone, which PET-MAD quenched and r²SCAN relaxed. They are from PBE0 with 1/ε∞ of exact exchange, in one snapshot of PET-MAD's zero-point and 300 K vibrations. The channel's edges are HSE06's at r²SCAN's lattice, with the valence edge raised as spin–orbit coupling raises r²SCAN's. The code is our DFT code, but for the channel's lattice and spin–orbit shift and the glass's ε∞, which are VASP's.", "check_against_measurements": {"summary": "This method failed its check, against internal photoemission from one group on 12 channels and photoemission from seven groups on silicon. Between channels, a change in the insulator's conduction edge over the channel's valence edge was 0.68 eV off (root mean square), where 0.5 was allowed and predicting no change gives 0.70. A change of insulator was 0.69 eV off for electrons, against 0.64, and 0.87 for holes, against 0.92. Without silica, both were about twice as far off as predicting no change. Against internal photoemission, the conduction edges of insulators other than silica lay 0.5 eV too low on silicon, on average, and 0.5 eV too high on germanium. Barriers for holes were 0.7 eV too high on average, and Al₂O₃'s and HfO₂'s on silicon 0.9 to 2.3 eV too high. Nine of the alloy channels weren't compared, SiGe among them. The channel's gap, which the barrier for electrons subtracts, is unchecked, as are the density, the permittivity and the bonds.", "properties": {}}, "caveats": ["The potential feels no long-range field, and it sets where the ions near the interface end up, and so the interface's dipole. Melting eight pairs again in r²SCAN moved their mean barriers by up to 0.7 eV, and the standard errors leave that out.", "A stack has a gap if r²SCAN gives it over 0.3 eV at its one k-point. The others are averaged in, and the mean is unsound if they are the majority.", "By our own rule, a cell is partly crystallised if its cations' strongest Bragg peak is over half a perfect crystal's. Glassy ones have 0.15 to 0.4 of it, and some lie between.", "The hybrid's gaps of these glasses can miss those of real films by about 2 eV either way. Silica's is 9.9 eV against a measured 8.9 (Afanas'ev and Stesmans, 2000)."], "this_stack": {"electron_barrier_ev": 2.546, "hole_barrier_ev": 2.187, "r2scan_gap_at_one_k_point_ev": 0.482}, "mean_of_all_stacks": {"electron_barrier_ev": 1.644, "hole_barrier_ev": 3.087, "percent_with_a_gap": 100.0}, "partly_crystallised": false, "strongest_bragg_peak_of_the_cations": 0.251, "mean_atom_of_the_channel_faces": {"bonds_to_insulator_anions": 1.875, "bonds_to_insulator_cations": 0.0, "bonds_along_the_face": 0.0, "share_with_under_four_bonds": 0.125}, "largest_force_left_ev_angstrom": 0.282, "quench_ps": 13.8, "structure_from_learned_potential": {"lattice_angstrom": [[11.361, 0.0, 0.0], [0.0, 11.361, 0.0], [0.0, 0.0, 32.259]], "sites_fractional": [["Ge", 0.9751, 0.9823, 0.4302], ["Ge", 0.2717, 0.2434, 0.4372], ["Ge", 0.0257, 0.5321, 0.4429], ["Ge", 0.2284, 0.7566, 0.4438], ["Ge", 0.5271, 0.0146, 0.4276], ["Ge", 0.708, 0.2428, 0.443], ["Ge", 0.4688, 0.4658, 0.4407], ["Ge", 0.7629, 0.7654, 0.4568], ["Ge", 0.1267, 0.3738, 0.4014], ["Ge", 0.3839, 0.1279, 0.388], ["Ge", 0.1253, 0.8746, 0.3916], ["Ge", 0.3728, 0.6318, 0.402], ["Ge", 0.6159, 0.3781, 0.3931], ["Ge", 0.8647, 0.1437, 0.3992], ["Ge", 0.6452, 0.8617, 0.3963], ["Ge", 0.8691, 0.6345, 0.4016], ["Ge", 0.0021, 0.2548, 0.3546], ["Ge", 0.2513, 0.0018, 0.3505], ["Ge", 0.9946, 0.7454, 0.3521], ["Ge", 0.2503, 0.502, 0.3554], ["Ge", 0.504, 0.2544, 0.3477], ["Ge", 0.7539, 0.0024, 0.3531], ["Ge", 0.5022, 0.7496, 0.3547], ["Ge", 0.7536, 0.5037, 0.3546], ["Ge", 0.125, 0.125, 0.3081], ["Ge", 0.375, 0.375, 0.3081], ["Ge", 0.125, 0.625, 0.3081], ["Ge", 0.375, 0.875, 0.3081], ["Ge", 0.625, 0.125, 0.3081], ["Ge", 0.875, 0.375, 0.3081], ["Ge", 0.625, 0.625, 0.3081], ["Ge", 0.875, 0.875, 0.3081], ["Ge", 0.0, 0.0, 0.2641], ["Ge", 0.25, 0.25, 0.2641], ["Ge", 0.0, 0.5, 0.2641], ["Ge", 0.25, 0.75, 0.2641], ["Ge", 0.5, 0.0, 0.2641], ["Ge", 0.75, 0.25, 0.2641], ["Ge", 0.5, 0.5, 0.2641], ["Ge", 0.75, 0.75, 0.2641], ["Ge", 0.125, 0.375, 0.2201], ["Ge", 0.375, 0.125, 0.2201], ["Ge", 0.125, 0.875, 0.2201], ["Ge", 0.375, 0.625, 0.2201], ["Ge", 0.625, 0.375, 0.2201], ["Ge", 0.875, 0.125, 0.2201], ["Ge", 0.625, 0.875, 0.2201], ["Ge", 0.875, 0.625, 0.2201], ["Ge", 0.0, 0.25, 0.1761], ["Ge", 0.25, 0.0, 0.1761], ["Ge", 0.0, 0.75, 0.1761], ["Ge", 0.25, 0.5, 0.1761], ["Ge", 0.5, 0.25, 0.1761], ["Ge", 0.75, 0.0, 0.1761], ["Ge", 0.5, 0.75, 0.1761], ["Ge", 0.75, 0.5, 0.1761], ["Ge", 0.125, 0.125, 0.1321], ["Ge", 0.375, 0.375, 0.1321], ["Ge", 0.125, 0.625, 0.1321], ["Ge", 0.375, 0.875, 0.1321], ["Ge", 0.625, 0.125, 0.1321], ["Ge", 0.875, 0.375, 0.1321], ["Ge", 0.625, 0.625, 0.1321], ["Ge", 0.875, 0.875, 0.1321], ["Ge", 0.9931, 0.0062, 0.0884], ["Ge", 0.2528, 0.2496, 0.0856], ["Ge", 0.0023, 0.502, 0.0873], ["Ge", 0.2493, 0.7534, 0.0859], ["Ge", 0.4971, 0.0021, 0.0849], ["Ge", 0.7442, 0.2511, 0.0877], ["Ge", 0.4926, 0.5051, 0.0892], ["Ge", 0.7567, 0.7472, 0.0903], ["Ge", 0.1267, 0.3802, 0.0429], ["Ge", 0.3774, 0.1322, 0.0365], ["Ge", 0.1192, 0.8839, 0.0458], ["Ge", 0.3774, 0.628, 0.0419], ["Ge", 0.6147, 0.3779, 0.0472], ["Ge", 0.865, 0.1282, 0.0428], ["Ge", 0.6289, 0.8648, 0.0483], ["Ge", 0.887, 0.6357, 0.0445], ["Ge", 0.9985, 0.2511, 0.0011], ["Ge", 0.213, 0.0293, 0.0008], ["Ge", 0.9888, 0.7796, 0.9971], ["Ge", 0.2645, 0.4919, 0.9982], ["Ge", 0.482, 0.2916, 0.9931], ["Ge", 0.7623, 0.9709, 0.0033], ["Ge", 0.5436, 0.7142, 0.0023], ["Ge", 0.7483, 0.5061, 0.0123], ["O", 0.5788, 0.0474, 0.5853], ["Ti", 0.2294, 0.8212, 0.8326], ["O", 0.612, 0.1315, 0.838], ["O", 0.2225, 0.9504, 0.8658], ["Ti", 0.3365, 0.0105, 0.7676], ["Ti", 0.5962, 0.3751, 0.5249], ["O", 0.6851, 0.4291, 0.5668], ["O", 0.7447, 0.987, 0.7382], ["O", 0.4652, 0.9922, 0.8073], ["Ti", 0.7694, 0.7105, 0.6681], ["O", 0.9831, 0.2199, 0.7775], ["O", 0.5111, 0.8769, 0.6473], ["O", 0.6032, 0.0776, 0.6754], ["O", 0.5989, 0.3511, 0.8684], ["O", 0.3419, 0.3272, 0.8532], ["O", 0.9772, 0.503, 0.4935], ["Ti", 0.7091, 0.7401, 0.8527], ["Ti", 0.4465, 0.1457, 0.5779], ["O", 0.199, 0.3111, 0.7394], ["O", 0.8744, 0.4814, 0.7167], ["O", 0.3629, 0.0342, 0.5446], ["O", 0.7856, 0.0548, 0.6379], ["O", 0.3095, 0.2575, 0.5663], ["Ti", 0.7344, 0.4331, 0.8304], ["Ti", 0.8857, 0.4153, 0.9299], ["O", 0.941, 0.4563, 0.5656], ["Ti", 0.8075, 0.9139, 0.7813], ["O", 0.1355, 0.2759, 0.8309], ["O", 0.1154, 0.8197, 0.696], ["O", 0.1581, 0.059, 0.7425], ["O", 0.1863, 0.1762, 0.9043], ["O", 0.4073, 0.2817, 0.694], ["O", 0.6741, 0.9942, 0.9587], ["Ti", 0.6455, 0.9798, 0.629], ["Ti", 0.0484, 0.9519, 0.7226], ["O", 0.648, 0.6062, 0.9855], ["O", 0.7103, 0.4216, 0.9288], ["O", 0.4391, 0.9544, 0.4664], ["O", 0.194, 0.7455, 0.8897], ["O", 0.8946, 0.3967, 0.8734], ["O", 0.6758, 0.8163, 0.7982], ["Ti", 0.808, 0.4631, 0.5991], ["Ti", 0.6138, 0.7463, 0.7494], ["O", 0.08, 0.7802, 0.8182], ["Ti", 0.7738, 0.3767, 0.69], ["O", 0.8616, 0.437, 0.795], ["O", 0.4914, 0.5447, 0.6266], ["O", 0.76, 0.733, 0.729], ["O", 0.2308, 0.8498, 0.487], ["P", 0.6432, 0.3148, 0.9119], ["O", 0.3266, 0.4662, 0.7899], ["O", 0.8259, 0.3515, 0.6379], ["P", 0.9665, 0.717, 0.8309], ["Ti", 0.111, 0.612, 0.9129], ["O", 0.987, 0.6424, 0.8686], ["O", 0.3659, 0.3858, 0.9786], ["Ti", 0.7871, 0.0839, 0.6931], ["O", 0.3279, 0.6296, 0.5916], ["O", 0.4637, 0.5324, 0.8475], ["O", 0.5414, 0.7327, 0.8567], ["O", 0.9487, 0.1727, 0.8682], ["Ti", 0.449, 0.1318, 0.6734], ["O", 0.5076, 0.2711, 0.6235], ["O", 0.9589, 0.8982, 0.7632], ["O", 0.2397, 0.1247, 0.4703], ["O", 0.3824, 0.0508, 0.7175], ["O", 0.5399, 0.2777, 0.9408], ["Ti", 0.3439, 0.3788, 0.7364], ["Ti", 0.2755, 0.1824, 0.858], ["O", 0.9706, 0.2718, 0.9462], ["O", 0.5527, 0.4909, 0.4839], ["O", 0.0074, 0.2906, 0.5148], ["O", 0.735, 0.5897, 0.8487], ["Ti", 0.306, 0.5836, 0.6496], ["O", 0.3743, 0.0925, 0.6283], ["O", 0.6194, 0.4121, 0.6851], ["Ti", 0.4817, 0.3918, 0.656], ["O", 0.2106, 0.5633, 0.9551], ["O", 0.5885, 0.6945, 0.6864], ["O", 0.1501, 0.6342, 0.6556], ["O", 0.0261, 0.9826, 0.9166], ["O", 0.521, 0.6493, 0.7843], ["O", 0.4475, 0.2968, 0.7726], ["O", 0.0717, 0.4521, 0.7963], ["Ti", 0.3107, 0.9942, 0.4965], ["O", 0.9779, 0.5362, 0.9379], ["O", 0.7268, 0.2088, 0.908], ["O", 0.5589, 0.9526, 0.8773], ["Ti", 0.609, 0.8812, 0.9254], ["Ti", 0.7801, 0.1431, 0.854], ["P", 0.0195, 0.4129, 0.5291], ["Ti", 0.0369, 0.1405, 0.9142], ["O", 0.134, 0.6386, 0.4558], ["O", 0.4946, 0.8417, 0.7257], ["O", 0.2641, 0.8767, 0.7801], ["O", 0.6225, 0.1153, 0.4528], ["O", 0.7898, 0.2635, 0.8211], ["O", 0.3699, 0.7269, 0.6733], ["O", 0.2932, 0.4265, 0.6286], ["O", 0.8106, 0.0166, 0.8239], ["Ti", 0.1569, 0.8883, 0.9164], ["O", 0.0993, 0.1293, 0.9827], ["O", 0.2534, 0.9483, 0.9564], ["O", 0.1785, 0.5099, 0.8741], ["O", 0.8739, 0.8782, 0.9833], ["O", 0.7873, 0.2331, 0.7118], ["O", 0.9473, 0.0368, 0.6952], ["Ti", 0.1378, 0.1975, 0.7716], ["O", 0.5385, 0.6696, 0.561], ["O", 0.523, 0.2443, 0.5367], ["O", 0.066, 0.7622, 0.9502], ["O", 0.8839, 0.8783, 0.4526], ["P", 0.4871, 0.7875, 0.6806], ["P", 0.4667, 0.654, 0.8285], ["Ti", 0.967, 0.5277, 0.7592], ["O", 0.8477, 0.4023, 0.9907], ["O", 0.2715, 0.1276, 0.8029], ["P", 0.0672, 0.6954, 0.6869], ["O", 0.7364, 0.8329, 0.6395], ["O", 0.9236, 0.654, 0.7915], ["O", 0.7713, 0.586, 0.6319], ["O", 0.0724, 0.6187, 0.7265], ["P", 0.5135, 0.047, 0.847], ["O", 0.4349, 0.4691, 0.556], ["O", 0.5086, 0.7936, 0.9569], ["Ti", 0.2108, 0.4302, 0.829], ["Ti", 0.2832, 0.4026, 0.5721], ["O", 0.3681, 0.3527, 0.4578], ["O", 0.3428, 0.7039, 0.8264], ["Ti", 0.9594, 0.3195, 0.823], ["O", 0.7225, 0.7896, 0.907], ["P", 0.4574, 0.5885, 0.5815], ["O", 0.6188, 0.4318, 0.7952], ["O", 0.4158, 0.1098, 0.8716], ["O", 0.7194, 0.3159, 0.4891], ["Ti", 0.4721, 0.3842, 0.8173], ["O", 0.943, 0.7075, 0.6702], ["O", 0.1476, 0.4488, 0.5416], ["O", 0.8669, 0.806, 0.8389], ["O", 0.3664, 0.4987, 0.6981]]}, "structure_after_r2scan": {"lattice_angstrom": [[11.361, 0.0, 0.0], [0.0, 11.361, 0.0], [0.0, 0.0, 32.259]], "sites_fractional": [["Ge", 0.9736, 0.9786, 0.4295], ["Ge", 0.269, 0.2374, 0.4395], ["Ge", 0.0219, 0.5287, 0.4411], ["Ge", 0.2269, 0.7491, 0.4428], ["Ge", 0.5256, 0.0101, 0.4289], ["Ge", 0.7113, 0.2384, 0.4444], ["Ge", 0.4702, 0.4584, 0.4432], ["Ge", 0.7652, 0.7674, 0.46], ["Ge", 0.1265, 0.3699, 0.4009], ["Ge", 0.3821, 0.1241, 0.3888], ["Ge", 0.1268, 0.8722, 0.3915], ["Ge", 0.3752, 0.6254, 0.403], ["Ge", 0.6185, 0.3755, 0.3944], ["Ge", 0.8651, 0.1425, 0.3992], ["Ge", 0.6448, 0.8564, 0.3966], ["Ge", 0.8634, 0.6345, 0.4008], ["Ge", 0.0012, 0.2534, 0.3542], ["Ge", 0.2502, 0.0006, 0.3502], ["Ge", 0.9921, 0.7441, 0.3526], ["Ge", 0.2504, 0.4998, 0.3559], ["Ge", 0.5033, 0.2533, 0.3494], ["Ge", 0.7515, 0.9995, 0.3539], ["Ge", 0.501, 0.7476, 0.3547], ["Ge", 0.7517, 0.5023, 0.3539], ["Ge", 0.125, 0.125, 0.3081], ["Ge", 0.375, 0.375, 0.3081], ["Ge", 0.125, 0.625, 0.3081], ["Ge", 0.375, 0.875, 0.3081], ["Ge", 0.625, 0.125, 0.3081], ["Ge", 0.875, 0.375, 0.3081], ["Ge", 0.625, 0.625, 0.3081], ["Ge", 0.875, 0.875, 0.3081], ["Ge", 0.0, 0.0, 0.2641], ["Ge", 0.25, 0.25, 0.2641], ["Ge", 0.0, 0.5, 0.2641], ["Ge", 0.25, 0.75, 0.2641], ["Ge", 0.5, 0.0, 0.2641], ["Ge", 0.75, 0.25, 0.2641], ["Ge", 0.5, 0.5, 0.2641], ["Ge", 0.75, 0.75, 0.2641], ["Ge", 0.125, 0.375, 0.2201], ["Ge", 0.375, 0.125, 0.2201], ["Ge", 0.125, 0.875, 0.2201], ["Ge", 0.375, 0.625, 0.2201], ["Ge", 0.625, 0.375, 0.2201], ["Ge", 0.875, 0.125, 0.2201], ["Ge", 0.625, 0.875, 0.2201], ["Ge", 0.875, 0.625, 0.2201], ["Ge", 0.0, 0.25, 0.1761], ["Ge", 0.25, 0.0, 0.1761], ["Ge", 0.0, 0.75, 0.1761], ["Ge", 0.25, 0.5, 0.1761], ["Ge", 0.5, 0.25, 0.1761], ["Ge", 0.75, 0.0, 0.1761], ["Ge", 0.5, 0.75, 0.1761], ["Ge", 0.75, 0.5, 0.1761], ["Ge", 0.125, 0.125, 0.1321], ["Ge", 0.375, 0.375, 0.1321], ["Ge", 0.125, 0.625, 0.1321], ["Ge", 0.375, 0.875, 0.1321], ["Ge", 0.625, 0.125, 0.1321], ["Ge", 0.875, 0.375, 0.1321], ["Ge", 0.625, 0.625, 0.1321], ["Ge", 0.875, 0.875, 0.1321], ["Ge", 0.9943, 0.0044, 0.0889], ["Ge", 0.2544, 0.25, 0.0852], ["Ge", 0.002, 0.5006, 0.0868], ["Ge", 0.2493, 0.7521, 0.0868], ["Ge", 0.4998, 0.0001, 0.0865], ["Ge", 0.7473, 0.2498, 0.0878], ["Ge", 0.4923, 0.5049, 0.0894], ["Ge", 0.7596, 0.7432, 0.0903], ["Ge", 0.1272, 0.3802, 0.0413], ["Ge", 0.3868, 0.1308, 0.0377], ["Ge", 0.121, 0.8827, 0.0464], ["Ge", 0.3745, 0.6268, 0.0416], ["Ge", 0.6221, 0.3834, 0.0484], ["Ge", 0.8672, 0.1238, 0.0424], ["Ge", 0.6297, 0.8625, 0.0499], ["Ge", 0.8874, 0.6328, 0.0422], ["Ge", 0.0159, 0.2311, 0.0025], ["Ge", 0.2287, 0.0215, 0.0033], ["Ge", 0.9896, 0.7823, 0.9974], ["Ge", 0.2662, 0.4896, 0.9964], ["Ge", 0.4911, 0.2947, 0.9962], ["Ge", 0.7607, 0.9669, 0.0044], ["Ge", 0.539, 0.7181, 0.0034], ["Ge", 0.7413, 0.5133, 0.008], ["O", 0.576, 0.0242, 0.5833], ["Ti", 0.231, 0.8282, 0.8336], ["O", 0.603, 0.0705, 0.8355], ["O", 0.2224, 0.9511, 0.8691], ["Ti", 0.3078, 0.0116, 0.7678], ["Ti", 0.5886, 0.3495, 0.5277], ["O", 0.6749, 0.3846, 0.5731], ["O", 0.7469, 0.8949, 0.7287], ["O", 0.4167, 0.9742, 0.814], ["Ti", 0.7777, 0.6763, 0.6571], ["O", 0.9657, 0.2273, 0.7757], ["O", 0.5142, 0.8375, 0.6395], ["O", 0.6024, 0.0292, 0.6746], ["O", 0.5575, 0.3382, 0.8673], ["O", 0.3121, 0.3594, 0.8536], ["O", 0.9751, 0.4936, 0.4919], ["Ti", 0.7045, 0.7481, 0.8526], ["Ti", 0.4393, 0.1211, 0.5818], ["O", 0.1925, 0.3117, 0.7358], ["O", 0.8835, 0.4356, 0.7181], ["O", 0.3529, 0.0104, 0.5486], ["O", 0.7854, 0.0183, 0.636], ["O", 0.3016, 0.2275, 0.5725], ["Ti", 0.7079, 0.4387, 0.8349], ["Ti", 0.8988, 0.4, 0.9263], ["O", 0.9309, 0.3856, 0.5551], ["Ti", 0.8251, 0.9027, 0.781], ["O", 0.1225, 0.2964, 0.823], ["O", 0.1159, 0.8104, 0.692], ["O", 0.1548, 0.069, 0.7364], ["O", 0.157, 0.1804, 0.8961], ["O", 0.4289, 0.2572, 0.7001], ["O", 0.6616, 0.0019, 0.9639], ["Ti", 0.6423, 0.9441, 0.624], ["Ti", 0.0603, 0.9401, 0.7227], ["O", 0.6371, 0.6095, 0.9833], ["O", 0.7275, 0.4002, 0.9036], ["O", 0.4474, 0.9519, 0.4704], ["O", 0.2085, 0.7449, 0.8914], ["O", 0.9451, 0.3688, 0.8724], ["O", 0.6994, 0.7983, 0.7955], ["Ti", 0.8152, 0.4148, 0.5954], ["Ti", 0.6479, 0.7444, 0.7429], ["O", 0.0783, 0.7872, 0.8267], ["Ti", 0.7896, 0.3306, 0.6898], ["O", 0.8312, 0.4604, 0.798], ["O", 0.4834, 0.5049, 0.6263], ["O", 0.7826, 0.6522, 0.7287], ["O", 0.2341, 0.8408, 0.4861], ["P", 0.6316, 0.3021, 0.9052], ["O", 0.3169, 0.4732, 0.7837], ["O", 0.8437, 0.3152, 0.6373], ["P", 0.9596, 0.734, 0.8384], ["Ti", 0.1143, 0.6131, 0.9124], ["O", 0.9699, 0.6703, 0.8793], ["O", 0.3661, 0.3758, 0.9826], ["Ti", 0.7815, 0.0329, 0.6905], ["O", 0.335, 0.616, 0.5927], ["O", 0.458, 0.5535, 0.8425], ["O", 0.5388, 0.7549, 0.849], ["O", 0.9063, 0.1156, 0.8734], ["Ti", 0.4566, 0.1045, 0.6761], ["O", 0.509, 0.239, 0.6272], ["O", 0.9766, 0.8867, 0.7652], ["O", 0.2457, 0.1176, 0.473], ["O", 0.3884, 0.0306, 0.7213], ["O", 0.5598, 0.303, 0.9458], ["Ti", 0.3421, 0.3631, 0.7366], ["Ti", 0.2534, 0.2109, 0.8534], ["O", 0.9631, 0.2514, 0.9499], ["O", 0.5538, 0.4717, 0.4869], ["O", 0.0113, 0.2751, 0.4901], ["O", 0.7188, 0.5959, 0.855], ["Ti", 0.3039, 0.557, 0.6484], ["O", 0.3749, 0.0629, 0.6323], ["O", 0.6415, 0.3873, 0.6842], ["Ti", 0.4996, 0.363, 0.6606], ["O", 0.2236, 0.5518, 0.9501], ["O", 0.6116, 0.6726, 0.6817], ["O", 0.152, 0.6125, 0.6618], ["O", 0.0372, 0.9731, 0.9251], ["O", 0.5316, 0.6608, 0.778], ["O", 0.4277, 0.2879, 0.7794], ["O", 0.0433, 0.4701, 0.7901], ["Ti", 0.3126, 0.9834, 0.4981], ["O", 0.9941, 0.5153, 0.938], ["O", 0.6867, 0.1815, 0.9003], ["O", 0.4861, 0.9647, 0.8891], ["Ti", 0.586, 0.9011, 0.9283], ["Ti", 0.7628, 0.1311, 0.846], ["P", 0.0155, 0.3798, 0.5176], ["Ti", 0.0167, 0.1243, 0.9123], ["O", 0.1253, 0.6376, 0.4546], ["O", 0.5146, 0.8212, 0.7185], ["O", 0.2264, 0.8824, 0.7769], ["O", 0.6231, 0.1121, 0.4508], ["O", 0.7775, 0.2758, 0.8279], ["O", 0.3855, 0.6908, 0.674], ["O", 0.2537, 0.4166, 0.6241], ["O", 0.8066, 0.0457, 0.7999], ["Ti", 0.1715, 0.8842, 0.9193], ["O", 0.1223, 0.1263, 0.9848], ["O", 0.2712, 0.9416, 0.9592], ["O", 0.1597, 0.536, 0.8647], ["O", 0.8681, 0.872, 0.9827], ["O", 0.777, 0.1832, 0.7096], ["O", 0.9452, 0.0067, 0.6958], ["Ti", 0.1195, 0.2036, 0.7677], ["O", 0.5477, 0.6283, 0.5625], ["O", 0.5112, 0.221, 0.5377], ["O", 0.0768, 0.7539, 0.9536], ["O", 0.8846, 0.8768, 0.4531], ["P", 0.5007, 0.7565, 0.6764], ["P", 0.4693, 0.6709, 0.8202], ["Ti", 0.9079, 0.5562, 0.754], ["O", 0.8118, 0.4096, 0.9774], ["O", 0.239, 0.1295, 0.8028], ["P", 0.062, 0.6874, 0.6855], ["O", 0.7392, 0.7969, 0.6281], ["O", 0.9137, 0.6667, 0.8014], ["O", 0.7936, 0.553, 0.6218], ["O", 0.0382, 0.6297, 0.7278], ["P", 0.4792, 0.0399, 0.8492], ["O", 0.4217, 0.4419, 0.5558], ["O", 0.5014, 0.7972, 0.9587], ["Ti", 0.1867, 0.454, 0.8191], ["Ti", 0.2698, 0.3733, 0.5707], ["O", 0.3671, 0.3463, 0.4583], ["O", 0.3448, 0.7206, 0.8162], ["Ti", 0.9469, 0.347, 0.8152], ["O", 0.7011, 0.8266, 0.903], ["P", 0.4558, 0.5573, 0.5818], ["O", 0.6002, 0.435, 0.7973], ["O", 0.4058, 0.1469, 0.8622], ["O", 0.7176, 0.298, 0.493], ["Ti", 0.4495, 0.3951, 0.8195], ["O", 0.946, 0.6992, 0.6622], ["O", 0.1406, 0.4069, 0.5345], ["O", 0.8669, 0.8352, 0.8429], ["O", 0.3744, 0.4655, 0.6933]]}, "definitions": "The barrier for holes is the channel's valence edge less the insulator's, and that for electrons is the insulator's conduction edge less the channel's. By our own rule, the glass's valence edge passes over one filled level for every 20 anions, which in oxides usually puts it 0.2 to 0.7 eV under the highest, and with nitrogen can put it further. Its conduction edge passes over up to as many empty levels that are spread over fewer than ten atoms.", "run_times": ["r²SCAN and HSE06 on the channel's crystal in our DFT code (8 atoms): 44 s on 16 vCPUs (Intel Xeon).", "melt, quench and vibrations of the glass with PET-MAD, 6 runs (93 atoms): 1,684 to 2,780 s each on 4 vCPUs (AMD EPYC).", "r²SCAN relaxation of the glass in our DFT code, 6 runs (93 atoms): 206 to 872 s each on 16 vCPUs (AMD EPYC, Intel Xeon).", "levels of the glass in our DFT code, once with HSE06 and twice with dielectric-dependent PBE0, 6 runs (93 atoms): 233 to 575 s each on 16 vCPUs (AMD EPYC, Intel Xeon).", "melt and quench of the insulator on the channel with PET-MAD, 10 runs (228 atoms): 474 to 2,053 s each on 16 vCPUs (AMD EPYC, Intel Xeon).", "r²SCAN relaxation of the stack in our DFT code, 10 runs (228 atoms): 266 to 1,125 s each on 16 vCPUs (AMD EPYC, Intel Xeon)."]}